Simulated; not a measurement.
{"formula": "AgMgRhF6", "space_group": "P-31c", "property": "dielectric response", "method": {"name": "r²SCAN perturbation theory, at 0 K", "program": "dft", "known_error": "In our tests against measurements, in r²SCAN, electronic permittivities under 5, in transition metals' compounds, were typically 10% off (4 crystals), and static ones under 20 were 4% off (85, mostly measured at room temperature)."}, "notes": ["The indices and the reflectance, at normal incidence, hold well below the gap and above the vibrations, and the polarisability is by Clausius and Mossotti's relation. A single permittivity is a mean over directions, and the single index and the reflectance follow from the mean electronic permittivity. The principal indices are listed lowest first, and the birefringence is their spread.", "Tensors have x along a and y in the plane of a and b, and a Born tensor is that of the atom at its site's listed position, with a row for each direction of the field.", "The listed frequencies are harmonic, at Γ and transverse, with each degenerate set given once. Stability away from Γ wasn't calculated.", "The remaining notes are on the crystal's structure and ground state.", "r²SCAN puts Cu's and Ag's filled d levels too high, so such a compound's gap is typically 1 to 2 eV too narrow, and can close."], "structure": {"cell": {"a": 5.255, "c": 10.422}, "sites": [["Ag", "2b", 0, 0, 0], ["Mg", "2c", "1/3", "2/3", 0.25], ["Rh", "2d", "2/3", "1/3", 0.25], ["F", "12i", 0.0013, 0.3598, 0.648]], "relaxed_in": "r²SCAN", "starting_structure": "a calculated one from the Alexandria database"}, "values": {"static_permittivity": 5.48, "electronic_permittivity": 2.82, "ionic_permittivity": 2.66, "refractive_index": 1.68, "principal_refractive_indices": [1.667, 1.684, 1.684], "birefringence": 0.017, "reflectance_below_the_gap": 0.064, "electronic_polarisability_Å3_per_formula_unit": 11.2, "static_permittivity_tensor": [[5.68, 0, 0], [0, 5.68, 0], [0, 0, 5.07]], "electronic_permittivity_tensor": [[2.84, 0, 0], [0, 2.84, 0], [0, 0, 2.78]], "born_charges_e": [{"site": "Ag", "mean": 1.39, "tensor": [[1.3, 0, 0], [0, 1.3, 0], [0, 0, 1.59]]}, {"site": "Mg", "mean": 2.03, "tensor": [[2.36, 0, 0], [0, 2.36, 0], [0, 0, 1.38]]}, {"site": "Rh", "mean": 2.59, "tensor": [[2.86, 0, 0], [0, 2.86, 0], [0, 0, 2.06]]}, {"site": "F", "mean": -1.0, "tensor": [[-0.98, -0.35, -0.11], [-0.44, -1.19, -0.46], [-0.19, -0.51, -0.84]]}], "infrared_active_frequencies_cm-1": [75, 92, 94, 153, 197, 205, 215, 288, 312, 378, 433, 480, 494, 518], "permittivity_that_each_adds": [0.01, 0.52, 0.8, 0.0, 0.01, 0.03, 0.07, 0.09, 0.01, 0.02, 0.62, 0.01, 0.29, 0.19], "other_optical_frequencies_cm-1": [49, 72, 114, 157, 191, 204, 218, 220, 221, 283, 303, 382, 396, 396, 432, 474, 487, 508, 509, 571], "highest_polar_longitudinal_frequency_cm-1": 571}, "ground_state": {"method": "r²SCAN", "program": "dft", "energy_above_hull_meV_per_atom": 30, "magnetic_order": "none"}, "notes_on_the_results": {"notes": ["Of the 2.66 that the ions add to the mean permittivity, 0.80 comes from the vibration at 94 cm⁻¹ (kinetic energy 67% Ag, 17% F and 14% Rh), 0.62 from that at 433 cm⁻¹ (49% Mg and 48% F) and 0.52 from that at 92 cm⁻¹ (51% Ag, 38% F and 11% Rh). The polar vibrations' mean frequency, weighted by what each adds and taken over inverse squares, is 128 cm⁻¹.", "The lowest optical vibration's kinetic energy is 48% F and 43% Rh, and the highest one's 67% F and 24% Rh.", "The structure's symmetry forbids piezoelectricity."]}, "run_times": {"this_property": ["r²SCAN DFPT Γ-point phonons, permittivity and Born charges with their ground state (18 atoms, 75 k-points, further k-points of its own for the field's response): 36 s on 16 vCPUs (AMD EPYC)."]}}